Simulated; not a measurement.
{"property": "core-level binding energies and their shifts (XPS)", "surface": "Mo(110), with half a layer of O in threefold hollows (2×1)", "species": "CF2 (difluorocarbene), adsorbed whole. Its C is bonded to 2 Mo of the surface; 1 of its F is bonded to 1 Mo of the surface.", "structure_from": "r²SCAN+rVV10 in our DFT code relaxed it, after a search with a learned potential. It's the lowest structure found in which the adsorbate stays whole, and its reactions, which may lead lower, weren't searched for. In that functional it lies at -2.36 eV from the clean slab and the free adsorbate.", "series": ["Core levels after adsorption of CF2 on metals with adsorbed O, changing the metal, with its usual cover of O", "Core levels after adsorption of CF2 on the metals, nitrides and oxides that meet in selective deposition, changing the surface"], "slab": "The slab was cut from the bulk crystal, with 4 atomic layers. The lowest 2 are held at the bulk's places. Here its cell has 64 Mo, 8 O, C and 2 F in all, on 1.12 nm², which makes 0.89 of the added species per nm². The pattern of O is borrowed from W(110).", "definition": "A binding energy is the energy that takes one electron out of that atom's core shell, with the other electrons relaxed and the nuclei held, as in the main line of an X-ray photoelectron spectrum (XPS). It counts from the Fermi level. For a shift from a gas, the clean face's work function is added. A shift is this line less the other, so that a positive one is a higher binding energy. Its initial-state part is the change in the depth of the shell's Kohn–Sham level without a hole, and its final-state part is the rest, which is negative where the hole is better screened. Satellites, multiplets and vibrations are left out.", "method": "Plane-wave PAW DFT in VASP 6.6.1, in r²SCAN, RPBE and PBEsol, all on that one structure, with a cutoff of 450 eV, real-space projectors, Gaussian smearing of 0.15 eV, a Γ-centred 3×3 mesh, and the Coulomb kernel cut off across the vacuum. The PAW files are Mo_sv, O, C and F. Each energy is the difference of two self-consistent total energies, with and without the hole (ΔSCF). The hole is spherical and has no spin, and the rest of the core is frozen. The runs have no spin. The electron goes to the Fermi level. Our own classical correction, for a charge and its mirror image with the calculated dipole, takes out the repulsion of the hole's periodic images. Charges are Bader's, from critic2, and count the hole's own. They're only a rough guide to a shift, since a hole makes its atom's basin swell, and the border between two atoms of one element moves easily. So a species' gain of Bader electrons overstates what the hole draws from the slab, most of all where its atom is bonded to the surface. A bond here is a distance within about 0.4 Å of the sum of two covalent radii.", "scale": "The calculation gives only differences, so each functional is made to match one measured line of each element, which no shift depends on: F 1s at 694.31 eV in HF gas (as given by Beach, 1985); C 1s at 290.84 eV in CH4 gas (as given by Wang and Chong, 2025); Mo 3d5/2 at 227.9 eV from the Fermi level in molybdenum (as given by the X-Ray Data Booklet).", "known_errors": "Our lab check was on faces of metals, clean and with atoms or small molecules. r²SCAN missed 19 measured shifts of the substrate's own top atoms by 0.07 eV on average, or 20% of their mean size (RPBE by 0.06 eV and PBEsol by 0.06 eV), and by 0.1 at most, and had the right sign in 15 of the 15 of 0.2 eV or more. It missed 34 binding energies by 0.20 eV on average, or 0.05% (RPBE by 0.26 eV and PBEsol by 0.27 eV), and by 0.7 at most. In a change of those from one species or surface to another it missed by 0.29 eV, or 23% of the changes' mean size. That met our own marks. It had no case like this one, with such a species on this sort of substrate, so these values' errors may be larger. On the molecules by which we chose the PAW files, r²SCAN's shifts differed on average from those of all-electron PySCF, whose whole core relaxes, by 0.03 eV for F (3%; 8 molecules; 0.01 eV in the final-state part alone), 0.05 eV for C (1%; 10 molecules; 0.03 eV in the final-state part alone) and 0.17 eV for Mo (3%; 4 molecules; 0.04 eV in the final-state part alone). In tests on Al, Cu or Ru, a line moved by 0.02 eV on average and 0.07 at most with the holes twice as far apart, at the same coverage (6 holes, in PBEsol); by 0.01 eV on average and 0.02 at most with a finer k-mesh (6 holes, in PBEsol); by 0.04 eV on average and 0.14 at most with a cutoff of 600 eV and exact projectors (6 holes, in r²SCAN). At the top of a tall species the holes' distance moved one by 0.11 eV. No thicker slab of a metal was tested. No shift of a surface species from a free molecule was checked against measurements, and such a one also has the error of the face's vacuum level. The lines are for this coverage, and include the field of the species in the other cells. In three PBEsol tests outside metals, a quarter of the coverage moved a line by 0.14 to 0.37 eV, or 14 to 27% of the species' change to the vacuum level. A line also depends on its structure: bonds 0.02 Å shorter moved one molecule's Hf 4f by 0.22 eV.", "substrate": {"about": "Its own lines are of a hole in a supercell of 64 atoms of the bulk crystal, at the slab's calculated lattice. The scales' crystals have lattices of their own, so even a pure metal's line can differ a little from the one that sets its scale.", "binding_energy_eV": {"Mo 3d5/2": {"r²SCAN": 227.9, "RPBE": 227.9, "PBEsol": 227.9}}, "clean_face's_work_function_eV": {"r²SCAN": 5.09, "RPBE": 4.9, "PBEsol": 5.16}, "work_function_with_the_species_in_r²SCAN_eV": 5.42}, "lines": [{"line": "F 1s", "atom": "F1", "which_is": "F in CF2, bonded to C, and to Mo of the surface", "atoms_like_it_with_itself": 1, "bond_lengths_ang": {"C": [1.44], "surface Mo": [2.4]}, "height_over_the_clean_face's_outermost_heavy_atom_ang": 1.0, "binding_energy_eV": {"r²SCAN": 685.41, "RPBE": 685.39, "PBEsol": 685.48}, "shifts": [{"from": "free CF2's F bonded to C", "eV": {"r²SCAN": -4.98, "RPBE": -5.05, "PBEsol": -4.9}, "initial-state_part_in_r²SCAN_eV": -0.97, "final-state_part_in_r²SCAN_eV": -4.01}], "in_r²SCAN": {"bader_charge_without_and_with_the_hole_e": [-0.65, 0.0], "species'_gain_of_bader_electrons_with_the_hole": 0.62, "correction_for_the_hole's_images_already_included_eV": -0.02}}, {"line": "C 1s", "atom": "C2", "which_is": "C in CF2, bonded to 2 F, and to 2 Mo of the surface", "atoms_like_it_with_itself": 1, "bond_lengths_ang": {"F": [1.34, 1.44], "surface Mo": [2.11, 2.15]}, "height_over_the_clean_face's_outermost_heavy_atom_ang": 0.5, "binding_energy_eV": {"r²SCAN": 286.01, "RPBE": 286.03, "PBEsol": 286.23}, "shifts": [{"from": "free CF2's C bonded to 2 F", "eV": {"r²SCAN": -7.09, "RPBE": -6.94, "PBEsol": -6.73}, "initial-state_part_in_r²SCAN_eV": -1.25, "final-state_part_in_r²SCAN_eV": -5.84}], "in_r²SCAN": {"bader_charge_without_and_with_the_hole_e": [0.61, 0.08], "species'_gain_of_bader_electrons_with_the_hole": 0.98, "correction_for_the_hole's_images_already_included_eV": 0.0}}, {"line": "F 1s", "atom": "F3", "which_is": "F in CF2, bonded to C", "atoms_like_it_with_itself": 1, "bond_lengths_ang": {"C": [1.34]}, "height_over_the_clean_face's_outermost_heavy_atom_ang": 1.6, "binding_energy_eV": {"r²SCAN": 685.63, "RPBE": 685.67, "PBEsol": 685.71}, "shifts": [{"from": "free CF2's F bonded to C", "eV": {"r²SCAN": -4.76, "RPBE": -4.77, "PBEsol": -4.66}, "initial-state_part_in_r²SCAN_eV": -1.21, "final-state_part_in_r²SCAN_eV": -3.55}], "in_r²SCAN": {"bader_charge_without_and_with_the_hole_e": [-0.66, 0.03], "species'_gain_of_bader_electrons_with_the_hole": 0.66, "correction_for_the_hole's_images_already_included_eV": -0.04}}, {"line": "Mo 3d5/2", "atom": "Mo4", "which_is": "surface Mo bonded to O and 10 Mo, and to C of the species", "atoms_like_it_with_itself": 1, "bond_lengths_ang": {"O": [2.04], "Mo": "2.66 to 3.23", "species C": [2.11]}, "height_over_the_clean_face's_outermost_heavy_atom_ang": -1.1, "binding_energy_eV": {"r²SCAN": 227.99, "RPBE": 227.94, "PBEsol": 227.93}, "shifts": [{"from": "the substrate's own line", "eV": {"r²SCAN": 0.09, "RPBE": 0.05, "PBEsol": 0.03}, "initial-state_part_in_r²SCAN_eV": 0.12, "final-state_part_in_r²SCAN_eV": -0.03}], "in_r²SCAN": {"bader_charge_without_and_with_the_hole_e": [0.64, 0.18], "correction_for_the_hole's_images_already_included_eV": 0.0}}, {"line": "Mo 3d5/2", "atom": "Mo5", "which_is": "surface Mo bonded to O and 10 Mo, and to F of the species", "atoms_like_it_with_itself": 1, "bond_lengths_ang": {"O": [2.06], "Mo": "2.61 to 3.20", "species F": [2.4]}, "height_over_the_clean_face's_outermost_heavy_atom_ang": -1.1, "binding_energy_eV": {"r²SCAN": 228.14, "RPBE": 228.09, "PBEsol": 228.09}, "shifts": [{"from": "the substrate's own line", "eV": {"r²SCAN": 0.24, "RPBE": 0.19, "PBEsol": 0.2}, "initial-state_part_in_r²SCAN_eV": 0.38, "final-state_part_in_r²SCAN_eV": -0.14}], "in_r²SCAN": {"bader_charge_without_and_with_the_hole_e": [0.51, 0.07], "correction_for_the_hole's_images_already_included_eV": 0.0}}, {"line": "Mo 3d5/2", "atom": "Mo6", "which_is": "surface Mo bonded to 2 O and 10 Mo, and to C of the species", "atoms_like_it_with_itself": 1, "bond_lengths_ang": {"O": [2.07, 2.08], "Mo": "2.66 to 3.18", "species C": [2.15]}, "height_over_the_clean_face's_outermost_heavy_atom_ang": -1.1, "binding_energy_eV": {"r²SCAN": 228.1, "RPBE": 228.06, "PBEsol": 228.05}, "shifts": [{"from": "the substrate's own line", "eV": {"r²SCAN": 0.2, "RPBE": 0.16, "PBEsol": 0.15}, "initial-state_part_in_r²SCAN_eV": 0.21, "final-state_part_in_r²SCAN_eV": -0.01}], "in_r²SCAN": {"bader_charge_without_and_with_the_hole_e": [0.8, 0.32], "correction_for_the_hole's_images_already_included_eV": 0.0}}], "agreement_of_the_functionals": {"shifts_whose_sign_they_agree_on": 5, "shifts_whose_sign_they_disagree_on": 0, "other_shifts_within_0.1_eV_of_zero_in_one_or_more": 1, "their_mean_span": "0.13 eV, or 4% of the shifts' mean size"}, "clean_face's_top_atoms'_binding_energies_in_r²SCAN_eV": ["Mo bonded to 2 O and 10 Mo, 1.1 Å deep: 228.29", "Mo bonded to O and 10 Mo, 1.2 Å deep: 228.05", "Mo bonded to 14 Mo, 3.4 Å deep: 228.01"], "structure": {"about": "In Å, with z along the outward normal. The atoms with lines are numbered, and the rest of the species and the slab's nearest atoms follow.", "cell_ang": [[10.891, 0.0, 0.0], [-3.63, 10.268, 0.0], [0.0, 0.0, 20.0]], "atoms": ["F1 0.00 0.00 0.00", "C2 0.17 -1.33 -0.51", "F3 0.33 -2.07 0.60", "Mo4 1.50 -1.75 -2.10", "Mo5 0.54 0.83 -2.19", "Mo6 -1.17 -1.85 -2.12", "O 2.97 -0.87 -1.00", "O 2.02 1.70 -1.04", "O -2.63 -0.87 -1.03", "O -1.68 -3.53 -1.02", "Mo -2.07 0.74 -2.16", "Mo 1.56 2.05 -4.37", "Mo 2.37 -4.30 -2.22", "Mo -0.25 -0.53 -4.39", "Mo -0.35 3.39 -2.22", "Mo -0.23 -4.41 -2.15", "Mo 2.47 -0.52 -4.35", "Mo -2.09 -3.11 -4.40", "Mo 0.63 -3.09 -4.41", "Mo -3.97 -1.74 -2.22", "Mo 4.31 -1.83 -2.17", "Mo 3.41 0.73 -2.16", "O 3.79 -3.46 -1.04", "Mo -1.17 2.05 -4.42", "Mo -3.07 -4.27 -2.25", "Mo 2.50 3.29 -2.16", "Mo -2.97 -0.53 -4.37", "Mo 3.37 -3.09 -4.37"]}, "run_times": ["the ground state of a slab in VASP, in PBEsol and then RPBE and then r²SCAN (75 atoms): 2,259 s on 16 vCPUs (Intel Xeon).", "a core hole of a slab in VASP, in PBEsol and then RPBE and then r²SCAN, 6 runs (75 atoms): 2,316 to 3,607 s each on 16 vCPUs (AMD EPYC, Intel Xeon)."]}